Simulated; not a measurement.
{"formula": "CaPtZn2", "space_group": "Pnma", "property": "Bader charges", "method": {"name": "r²SCAN, with Bader's analysis of the density", "program": "our DFT code", "known_error": "In our tests on over 100 crystals, our DFT code's and VASP's mean charges of an element differed by 0.01 e in the median, and by about 0.3 e at most, in perchlorates, where our DFT code's match a calculation with all the electrons."}, "notes": ["A Bader charge is not an oxidation state: in a salt it's usually smaller, and in an alloy it also counts how the atoms share the space.", "Our own script averages the atoms' charges, and gives any maximum of the density on a bond between two like atoms of a non-metal or metalloid to those atoms.", "Electrons between the atoms, as in an electride, count as an atom's unless the density has a maximum there.", "The values leave out spin–orbit coupling."], "values": {"mean_charges_e": {"Ca": 1.39, "Pt": -1.52, "Zn": 0.06}, "mean_basin_volumes_Å3": {"Ca": 14.1, "Pt": 27.0, "Zn": 17.5}}, "structure": {"cell": {"a": 7.63, "b": 7.034, "c": 5.669}, "sites": [["Ca", "4c", 0.0392, 0.25, 0.1094], ["Pt", "4c", 0.3667, 0.25, 0.8527], ["Zn", "8d", 0.158, 0.0575, 0.5894]], "relaxed_in": "r²SCAN", "starting_structure": "a calculated one from the Open Quantum Materials Database"}, "ground_state": {"method": "r²SCAN", "program": "our DFT code", "energy_above_hull_meV_per_atom": 2, "magnetic_order": "none"}, "run_times": {"this_property": ["Our DFT code, r²SCAN single point with Bader charges (16 atoms, 300 k-points): 27 s on 16 vCPUs (AMD EPYC)."]}}